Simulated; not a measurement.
{"formula": "Zr2NiAs2", "space_group": "P6_3/mmc", "property": "Seebeck coefficient against doping and temperature", "of": {"carriers": "electrons"}, "method": {"name": "Boltzmann equation at a constant relaxation time, on r²SCAN's bands with spin–orbit coupling", "program": "The DFT code and BoltzTraP2 26.3.1", "known_error": "In our tests on six undoped semimetals at 300 K, it had the wrong sign in four, and missed the measured coefficients by 9 to 177 μV/K. In later tests with the DFT code on ScAs and WSi₂, whose bands overlap by over 1 eV, it had the right signs, and missed their small coefficients by up to 7 μV/K. Our only test on a doped crystal whose bands overlap by over 0.1 eV in r²SCAN was Cu₃SbSe₄, which is really a semiconductor, and there it missed measured coefficients by up to 340 μV/K. Our checks add no k-points between the lines that a note describes, so a value can occasionally be off by several times what they show, above all where many bands cross near an edge, as in a supercell."}, "notes": ["Each mass is that of one parabolic band with as many electrons and the same conductivity or Seebeck coefficient. Those are of the electrons alone, and count the undoped crystal's own among them.", "The values without an axis are for grains of all orientations side by side.", "While one sign of carrier conducts, the coefficient depends on how the relaxation time changes with energy, and not on its length. The second set of values has scattering in proportion to the density of states, which in doped crystals missed measurements by more, nearly always falling short, and sometimes had the wrong sign. Among undoped semimetals it had the measured sign in CoSi, NbP, NbAs, TaAs and ScAs, but on r²SCAN's bands not in Fe₂VAl.", "Doping only moves the Fermi level in the static crystal's bands, which is crude at 10²¹ per cm³. Phonon drag and polarons are left out, and whether the crystal can be so doped or so heated isn't calculated."], "caution": "Some of these results are doubtful; see the notes after them.", "values": {"net_doping_per_cm3": [1e+18, 1e+19, 1e+20, 1e+21], "seebeck_coefficient_microvolt_per_K": {"300 K": [-16, -16, -16, -22], "600 K": [-29, -29, -31, -38], "900 K": [-36, -36, -38, -48]}, "seebeck_coefficient_with_scattering_by_density_of_states_microvolt_per_K": {"300 K": [2, 2, 3, 2], "600 K": [-2, -1, -1, 2], "900 K": [-4, -4, -3, 1]}, "seebeck_coefficient_by_axis_microvolt_per_K": {"a": {"300 K": [-14, -14, -14, -20], "600 K": [-24, -24, -25, -32], "900 K": [-27, -27, -29, -38]}, "c": {"300 K": [-20, -20, -20, -27], "600 K": [-40, -40, -41, -50], "900 K": [-53, -54, -55, -66]}}, "conductivity_over_relaxation_time_1e18_per_ohm_m_s": {"300 K": [100, 100, 110, 130], "600 K": [110, 110, 110, 130], "900 K": [110, 110, 120, 140]}, "conductivity_over_relaxation_time_by_axis_1e18_per_ohm_m_s": {"a": {"300 K": [100, 100, 110, 130], "600 K": [110, 110, 110, 130], "900 K": [110, 110, 110, 130]}, "c": {"300 K": [100, 100, 110, 140], "600 K": [110, 110, 110, 140], "900 K": [120, 120, 120, 150]}}, "undoped_seebeck_coefficient_microvolt_per_K": {"300 K": -16, "600 K": -29, "900 K": -36}, "undoped_seebeck_coefficient_with_scattering_by_density_of_states_microvolt_per_K": {"300 K": 2, "600 K": -2, "900 K": -4}, "undoped_seebeck_coefficient_by_axis_microvolt_per_K": {"a": {"300 K": -14, "600 K": -24, "900 K": -27}, "c": {"300 K": -20, "600 K": -40, "900 K": -53}}, "undoped_conductivity_over_relaxation_time_1e18_per_ohm_m_s": {"300 K": 100, "600 K": 110, "900 K": 110}, "undoped_conductivity_over_relaxation_time_by_axis_1e18_per_ohm_m_s": {"a": {"300 K": 100, "600 K": 110, "900 K": 110}, "c": {"300 K": 100, "600 K": 110, "900 K": 120}}, "undoped_carriers_of_each_sign_per_cm3": {"300 K": 6.1e+20, "600 K": 6.9e+20, "900 K": 8.3e+20}, "fermi_level_above_the_conduction_band_bottom_eV": {"300 K": [0.26, 0.26, 0.27, 0.36], "600 K": [0.26, 0.26, 0.27, 0.35], "900 K": [0.25, 0.25, 0.26, 0.34]}, "conductivity_mass_in_electron_masses": {"300 K": [0.23, 0.23, 0.24, 0.32], "600 K": [0.26, 0.26, 0.27, 0.34], "900 K": [0.31, 0.31, 0.31, 0.37]}, "seebeck_mass_in_electron_masses": {"300 K": [0.96, 0.96, 0.99, 1.3], "600 K": [1.0, 1.0, 1.1, 1.3], "900 K": [1.1, 1.1, 1.2, 1.3]}, "highest_power_factor_over_relaxation_time_1e10_W_per_m_K2_s": {"300 K": 6.5, "600 K": 20, "900 K": 32}, "doping_at_that_power_factor_per_cm3": {"300 K": 1e+21, "600 K": 1e+21, "900 K": 1e+21}, "seebeck_coefficient_at_that_power_factor_microvolt_per_K": {"300 K": -22, "600 K": -38, "900 K": -48}, "overlap_of_these_bands_eV": 0.58}, "structure": {"cell": {"a": 3.906, "c": 13.258}, "sites": [["Zr", "4f", "1/3", "2/3", 0.6122], ["Ni", "2b", 0, 0, 0.25], ["As", "2a", 0, 0, 0], ["As", "2c", "1/3", "2/3", 0.25]], "relaxed_in": "r²SCAN", "starting_structure": "a calculated one from the Materials Project"}, "ground_state": {"method": "r²SCAN", "program": "dft", "energy_above_hull_meV_per_atom": 0, "magnetic_order": "none"}, "notes_on_the_results": {"notes": ["The undoped crystal's own electrons and holes change the coefficient by 10 μV/K or more up to 10²¹ per cm³ at 300 K, up to 10²¹ at 600 K and up to 10²¹ at 900 K, and the second set's often at heavier doping and lower temperature too. Those values hang on the overlap, and on giving electrons and holes the same relaxation time. r²SCAN can close a real gap. HSE06 gives these bands no gap.", "The bands have an overlap of 0.58 eV, against an overlap of 0.62 eV without spin–orbit coupling. A narrow gap or an overlap can change much with the method, and these results with it.", "The sums count the calculated bands' states within 1.2 eV of the band edges, with BoltzTraP2's limit on the Fermi function's argument (fd._FD_XMAX) set to 60. For the second set, our script finds the mean squared velocity at each energy in bins of 0.005 meV, on up to eight randomly shifted k-meshes.", "BoltzTraP2 interpolated the bands from 2,123 k-points that symmetry leaves distinct, and misses further points near the edges by about 3 meV. The crystal's lattice planes lie up to 13.3 Å apart, so each k-point near a band edge was put on a line of 12 across the zone, at right angles to those planes. As a check, the sums were repeated with lines of half as many, and with a Fourier series that is smoother from one line to the next, and on a coarser mesh of the interpolated bands, each time with other random shifts. That changes the given tables of Seebeck coefficients and conductivities by 3% or less, with a coefficient's size taken as at least 86 μV/K and at most 500.", "If the real crystal has a gap, even HSE06 may leave it too narrow or closed, since the structure was relaxed without one, which can move the bonds that set it.", "The undoped values hang on the overlap, and the coefficient above all on the assumption that electrons and holes have the same relaxation time. At 300 K the two sets disagree even in its sign, so the bands alone don't settle it.", "The highest power factor is sought among the dopings of 10¹⁷ to 10²¹ per cm³ that give the coefficient the carriers' own sign, and leave the Fermi level within 0.5 eV of the overlap. At 300, 600 and 900 K it is still rising at one of those limits. At 300, 600 and 900 K its coefficient is under 100 μV/K in size, so the carriers' own conduction of heat would leave a poor thermoelectric."]}, "run_times": {"this_property": ["r²SCAN+SOC single point with band energies, 11 runs (10 atoms, 484 k-points): from 19 s (bands at 28 k-points) to 2.7 min (bands at 247 k-points) on 16 vCPUs, summing to 13 min.", "BoltzTraP2, band interpolation and Boltzmann transport, 4 runs (10 atoms, 18 bands): from 75 s to 2.9 min (both of those: 2,123 irreducible k-points) on 4 vCPUs (AMD EPYC), summing to 8.5 min.", "Together these used 3.9 vCPU-hours."]}}